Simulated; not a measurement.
{"formula": "CuZnSi4O10", "space_group": "P4/ncc", "property": "relaxed structure and formation energy", "method": {"name": "r²SCAN+U (U = 3 eV on Cu)", "program": "dft", "known_error": "On oxides, oxysalts and halides of mono- and divalent Cu in our tests, each left out of the fit of its elements' energies, it missed measured formation enthalpies by 0.02 eV per atom on average. Its competing phases and elements may have used any of our builds. Put on one zero, their energies agreed within 0.13 meV per atom in nine of ten, but about one magnetic run in fifty ended in another state."}, "notes": ["A learned potential took the relaxation's first steps, and DFT finished it. No distortion of lower symmetry was looked for, except any that an order of spins or orbitals brings, so the crystal may be unstable against one.", "The hull is built from a list of measured and predicted phases of these elements, in the same method. Most of those were relaxed by a learned potential and then loosely by DFT, which in a few left the potential's cell as it was.", "The energies of the metals with a U, and of O₂, F₂ and Cl₂, each have a shift that is fitted to measured formation enthalpies.", "A label such as O1 counts that element's sites, in the structure's order.", "Our list of phases has no other structure of this formula, so none was compared.", "The relaxed crystal is itself among the listed phases, one from the Materials Project.", "In our tests on ten oxides and oxychlorides of divalent Cu, the gap in r²SCAN with a U missed measured ones by 0.4 eV on average, and was from 1.0 too narrow to 0.4 too wide.", "r²SCAN+U can choose the wrong magnetic order, or give one to a crystal that really has none."], "caution": "Some of these results are doubtful; see the notes after them.", "structure": {"origin_choice": 2, "cell": {"a": 7.156, "c": 14.714}, "sites": [["Cu", "4c", 0.25, 0.25, 0.0692], ["Zn", "4b", 0.75, 0.25, 0], ["Si", "16g", 0.0115, 0.5862, 0.1438], ["O", "8f", 0.5574, 0.4426, 0.25], ["O", "16g", 0.0018, 0.6918, 0.6239], ["O", "16g", 0.0129, 0.6686, 0.4257]], "relaxed_in": "r²SCAN+U (U = 3 eV on Cu)", "before_relaxation": {"source": "a calculated one from the Alexandria database", "space_group": "P4/ncc", "origin_choice": 2, "cell": {"a": 7.234, "c": 14.96}, "sites": [["Cu", "4c", 0.25, 0.25, 0.0719], ["Zn", "4b", 0.75, 0.25, 0], ["Si", "16g", 0.011, 0.5866, 0.1448], ["O", "8f", 0.5572, 0.4428, 0.25], ["O", "16g", 0.0016, 0.6919, 0.625], ["O", "16g", 0.0134, 0.6677, 0.4246]]}}, "values": {"formation_energy_eV_per_atom": -2.597, "energy_above_hull_meV_per_atom": 66, "band_gap_eV": 2.66, "gap_is_direct": true, "least_direct_gap_eV": 2.66, "density_g_per_cm3": 3.54, "volume_Å3_per_atom": 11.77, "magnetic_order": "antiferromagnetic", "kind_of_order_is_decided_in_this_method": false, "net_moment_μB_per_formula_unit": 0.0, "dimensions_of_bonding": 3, "is_polar": false, "nearest_neighbours_Å": {"Si–O": 1.61, "Cu–O": 1.97, "Zn–O": 2.1}, "neighbours": {"Cu": "4 O at 1.97 Å [CuO₄ square]", "Zn": "8 O (4 at 2.10 and 4 at 2.58 Å)", "Si": "4 O (3 at 1.61 and 1 at 1.62 Å) [SiO₄ tetrahedron, angles 104 to 116°]", "O1": "2 Si at 1.61 Å (174° apart)", "O2": "2 Si at 1.61 and 1.62 Å (150° apart) and 1 Zn at 2.58 Å", "O3": "1 Si at 1.61 Å, 1 Cu at 1.97 Å and 1 Zn at 2.10 Å"}, "shortest_distances_of_other_pairs_Å": {"Zn–Si": 2.96, "Si–Si": 3.12, "Cu–Si": 3.15, "Cu–Zn": 3.72}, "lowest_mixture_of_other_formulas": [{"formula": "SiO2", "space_group": "P3_221", "share_of_atoms": 0.656, "formation_energy_eV_per_atom": -3.12, "structure_is_from": "the Materials Project"}, {"formula": "Zn2SiO4", "space_group": "R-3", "share_of_atoms": 0.219, "formation_energy_eV_per_atom": -2.347, "structure_is_from": "the Materials Project"}, {"formula": "CuO", "space_group": "C2/c", "share_of_atoms": 0.125, "formation_energy_eV_per_atom": -0.813, "structure_is_from": "the Materials Project"}], "energy_above_that_mixture_meV_per_atom": 66}, "notes_on_the_results": {"notes": ["The lowest orders that were compared lie within 1 meV per magnetic atom of each other, so in this method the crystal would order only below about 10 K, if at all, unless other pairs of spins couple more strongly.", "Through its 4 O, Cu shares corners with 4 Zn and 4 Si. Through its 8 O, Zn shares edges with 4 Si, and corners with 4 Cu and 4 Si. Through its 4 O, Si shares an edge with 1 Zn, and corners with 1 Cu, 1 Zn and 3 Si (Si–O–Si 150 to 174°).", "The formation energy is relative to Cu's fitted energy, hcp Zn, diamond Si and O₂'s fitted energy.", "The magnetic order is undecided, since the lowest states are too close to rank with confidence.", "The gap depends on the order: in r²SCAN+U and on the same k-points, another state, with a net moment of 0.5 μB per formula unit, has a gap that is 0.22 eV narrower.", "Occupations of the d shells' natural orbitals, out of 1 for each spin, with U = 3 eV on Cu: Cu, majority 1.00 × 3, 0.99, 0.98 and minority 1.00 × 3, 0.98, 0.31.", "The electrons with a U may settle in several states, and this is the lowest that a search found in this cell.", "The band gap is direct, at Γ."]}, "run_times": {"relaxation_and_ground_state": ["The learned potential PET-MAD, first guess at the structure, which DFT may not use (64 atoms): 17 s on 4 vCPUs (AMD EPYC).", "r²SCAN+U single point, 19 runs (spin-polarised): from 12 s (64 atoms, 16 k-points, light settings) to 3.2 min (64 atoms, 64 k-points) on 16 vCPUs, summing to 15 min.", "r²SCAN+U single point, 3 runs (64 atoms, light settings): from 25 s (16 k-points) to 65 s (8 k-points, spin-polarised) on 4 vCPUs (Intel Xeon), summing to 2.6 min.", "r²SCAN+U search for the lowest filling of the orbitals, 2 runs (64 atoms, 4 k-points, spin-polarised, light settings): 68 s to 9.2 min each on 4 vCPUs (Intel Xeon).", "r²SCAN+U relaxation (64 atoms, 16 k-points, spin-polarised, 5 steps): 95 s on 16 vCPUs (Intel Xeon).", "r²SCAN+U single point with band energies, 2 runs (64 atoms, 64 k-points, spin-polarised): 97 s (bands at 3 k-points) and 1.9 min (bands at 15 k-points) on 16 vCPUs (Intel Xeon).", "Together these used 6.3 vCPU-hours."]}}